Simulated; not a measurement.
{"formula": "Sr2IrPdN", "space_group": "P4/mmm", "property": "relaxed structure and formation energy", "method": {"name": "r²SCAN", "program": "our DFT code", "known_error": "On compounds other than oxides and halides in our tests, it missed measured formation enthalpies by 0.06 eV per atom and volumes by 1.6% on average. Its competing phases and elements may have used any of our builds. Put on one zero, their energies agreed within 0.13 meV per atom in nine of ten, but about one magnetic run in fifty ended in another state."}, "notes": ["A learned potential took the relaxation's first steps, and DFT finished it. No distortion of lower symmetry was looked for, except any that an order of spins or orbitals brings, so the crystal may be unstable against one.", "The values with spin–orbit coupling rest on a further run, with no atom moved. All the others leave it out. In our tests on six compounds, our DFT code and VASP differed by 0.01 eV per atom on average in the coupling's effect on the formation energy.", "The hull is built from a list of measured and predicted phases of these elements, in the same method. Most of those were relaxed by a learned potential and then loosely by DFT, which in a few left the potential's cell as it was.", "In our tests the cohesive energies of 22 transition metals missed by 0.4 eV per atom on average, and a compound carries its elements' errors in proportion.", "The states at the Fermi level are averaged over about 0.1 eV.", "Our list of phases has no other structure of this formula, so none was compared."], "structure": {"cell": {"a": 5.401, "c": 3.729}, "sites": [["Sr", "2e", 0, 0.5, 0.5], ["Ir", "1a", 0, 0, 0], ["Pd", "1c", 0.5, 0.5, 0], ["N", "1b", 0, 0, 0.5]], "relaxed_in": "r²SCAN", "before_relaxation": {"source": "a calculated one from the Alexandria database", "space_group": "P4/mmm", "cell": {"a": 5.449, "c": 3.758}, "sites": [["Sr", "2e", 0, 0.5, 0.5], ["Ir", "1a", 0, 0, 0], ["Pd", "1c", 0.5, 0.5, 0], ["N", "1b", 0, 0, 0.5]]}}, "values": {"formation_energy_eV_per_atom": -0.645, "energy_above_hull_meV_per_atom": 30, "cohesive_energy_eV_per_atom": 4.57, "band_gap_eV": 0.0, "states_at_fermi_level_per_eV_per_atom": 0.3, "unenhanced_sommerfeld_coefficient_mJ_per_K2_per_mol_of_atoms": 0.72, "density_g_per_cm3": 7.45, "volume_Å3_per_atom": 21.75, "magnetic_order": "none", "formation_energy_with_spin_orbit_eV_per_atom": -0.633, "band_gap_with_spin_orbit_eV": 0.0, "states_at_fermi_level_with_spin_orbit_per_eV_per_atom": 0.31, "dimensions_of_bonding": 3, "is_polar": false, "nearest_neighbours_Å": {"Ir–N": 1.86, "Sr–N": 2.7, "Sr–Pd": 3.28}, "neighbours": {"Sr": "2 N at 2.70 Å (180° apart), 4 Ir at 3.28 Å and 4 Pd at 3.28 Å", "Ir": "2 N at 1.86 Å (180° apart) and 8 Sr at 3.28 Å", "Pd": "8 Sr at 3.28 Å", "N": "2 Ir at 1.86 Å (180° apart) and 4 Sr at 2.70 Å [NIr₂Sr₄ octahedron]"}, "shortest_distances_of_other_pairs_Å": {"Sr–Sr": 3.73, "Ir–Ir": 3.73, "Pd–Pd": 3.73, "Ir–Pd": 3.82}, "lowest_mixture_of_other_formulas": [{"formula": "SrIrN", "space_group": "P4_2/mmc", "share_of_atoms": 0.6, "formation_energy_eV_per_atom": -0.721, "structure_is_from": "OQMD"}, {"formula": "SrPd", "space_group": "Cmcm", "share_of_atoms": 0.4, "formation_energy_eV_per_atom": -0.606, "structure_is_from": "the Materials Project"}], "energy_above_that_mixture_meV_per_atom": 30}, "notes_on_the_results": {"notes": ["The formation energy is relative to fcc Sr (ferromagnetic in r²SCAN, unlike the real metal; the moments lower that metal by about 8 meV per Sr atom), fcc Ir, fcc Pd (ferromagnetic in r²SCAN, unlike the real metal; the moments lower that metal by about 10 meV per Pd atom) and N₂ molecules.", "No lower state came from starting with parallel or opposed spins."]}, "run_times": {"relaxation_and_ground_state": ["The learned potential PET-MAD, first guess at the structure, which DFT may not use (5 atoms): 12 s on 4 vCPUs (AMD EPYC).", "Our DFT code, r²SCAN single point, 12 runs: from 5 s (5 atoms, 72 k-points, spin-polarised) to 23 s (10 atoms, 160 k-points, spin-polarised, light settings) on 4 vCPUs (AMD EPYC), summing to 2.1 min.", "Our DFT code, r²SCAN relaxation (5 atoms, 350 k-points, 5 steps): 14 s on 4 vCPUs (AMD EPYC).", "Our DFT code, r²SCAN single point with band energies (5 atoms, 400 k-points, bands at 184 k-points): 12 s on 4 vCPUs (AMD EPYC).", "Our DFT code, r²SCAN single point with density of states (5 atoms, 250 k-points, 2,000-point k-mesh for the density of states): 16 s on 4 vCPUs (AMD EPYC).", "Our DFT code, r²SCAN+SOC single point with density of states (5 atoms, 250 k-points, 2,000-point k-mesh for the density of states): 13 s on 16 vCPUs (AMD EPYC).", "Together these used 16 vCPU-minutes."]}}